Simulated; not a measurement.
{"formula": "Pd5In", "space_group": "Cmmm", "property": "Bader charges", "method": {"name": "r²SCAN, with Bader's analysis of the density", "program": "our DFT code", "known_error": "In our tests on over 100 crystals, our DFT code's and VASP's mean charges of an element differed by 0.01 e in the median, and by about 0.3 e at most, in perchlorates, where our DFT code's match a calculation with all the electrons."}, "notes": ["Sites are numbered by element in the order of the structure's list, and are given only where an element's atoms differ by 0.05 e or more.", "A Bader charge is not an oxidation state: in a salt it's usually smaller, and in an alloy it also counts how the atoms share the space.", "Our own script averages the atoms' charges, and gives any maximum of the density on a bond between two like atoms of a non-metal or metalloid to those atoms.", "Electrons between the atoms, as in an electride, count as an atom's unless the density has a maximum there."], "structure": {"cell": {"a": 3.951, "b": 11.768, "c": 4.022}, "sites": [["Pd", "2a", 0, 0, 0], ["Pd", "4i", 0, 0.332, 0], ["Pd", "4j", 0, 0.1676, 0.5], ["In", "2c", 0.5, 0, 0.5]], "relaxed_in": "r²SCAN", "starting_structure": "a calculated one from the Alexandria database"}, "values": {"mean_charges_e": {"Pd": -0.18, "In": 0.88}, "charges_of_unlike_sites_e": {"Pd1": -0.25, "Pd2": -0.16, "Pd3": -0.15}, "mean_basin_volumes_Å3": {"Pd": 15.8, "In": 14.3}}, "ground_state": {"method": "r²SCAN", "program": "our DFT code", "energy_above_hull_meV_per_atom": 3, "magnetic_order": "none"}, "run_times": {"this_property": ["Our DFT code, r²SCAN single point with Bader charges (6 atoms, 900 k-points): 22 s on 4 vCPUs (AMD EPYC)."]}}